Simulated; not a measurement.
{"formula": "Cu4Sn7S16", "space_group": "R3m", "property": "relaxed structure and formation energy", "method": {"name": "r²SCAN", "program": "dft", "known_error": "On compounds other than oxides and halides in our tests, it missed measured formation enthalpies by 0.06 eV per atom and volumes by 1.6% on average. Its competing phases and elements may have used any of our builds. Put on one zero, their energies agreed within 0.13 meV per atom in nine of ten, but about one magnetic run in fifty ended in another state."}, "notes": ["The values with spin–orbit coupling rest on a further run, with no atom moved. All the others leave it out.", "The hull is built from a list of measured and predicted phases of these elements, in the same method. Most of those were relaxed by a learned potential and then loosely by DFT, which in a few left the potential's cell as it was.", "In our tests the cohesive energies of 22 transition metals missed by 0.4 eV per atom on average, and a compound carries its elements' errors in proportion.", "A label such as Cu1 counts that element's sites, in the structure's order.", "The formation energy is relative to fcc Cu, grey Sn and orthorhombic S₈.", "The relaxed crystal is itself among the listed phases, one from the Materials Project.", "r²SCAN puts Cu's and Ag's filled d levels too high, so such a compound's gap is typically 0.6 to 1.1 eV too narrow, and can close."], "caution": "Some of these results are doubtful; see the notes after them.", "values": {"formation_energy_eV_per_atom": -0.456, "energy_above_hull_meV_per_atom": 13, "cohesive_energy_eV_per_atom": 3.63, "band_gap_eV": 0.05, "gap_is_direct": false, "least_direct_gap_eV": 0.28, "density_g_per_cm3": 4.64, "volume_Å3_per_atom": 21.19, "magnetic_order": "none", "formation_energy_with_spin_orbit_eV_per_atom": -0.452, "band_gap_with_spin_orbit_eV": 0.06, "least_direct_gap_with_spin_orbit_eV": 0.28, "dimensions_of_bonding": 3, "is_polar": true, "nearest_neighbours_Å": {"Cu–S": 2.22, "Sn–S": 2.54}, "neighbours": {"Cu1": "4 S (3 at 2.22 and 1 at 2.89 Å) [CuS₄, with angles of 94 and 120°]", "Cu2": "4 S at 2.32 Å [CuS₄ tetrahedron]", "Cu3": "6 S (3 at 2.54 and 3 at 2.55 Å) [CuS₆ octahedron]", "Cu4": "4 S (3 at 2.23 and 1 at 3.09 Å) [CuS₃ trigonal plane]", "Sn1, Sn2 and Sn3": "6 S at 2.54 to 2.63 Å [SnS₆ octahedron, angles 86 to 93°]", "S1 and S6": "1 Cu at 2.32 Å and 3 Sn at 2.62 to 2.63 Å", "S2 and S7": "3 Sn at 2.54 to 2.59 Å", "S3 and S4": "3 Sn at 2.58 to 2.59 Å and 1 Cu at 2.89 to 3.09 Å", "S5 and S8": "2 Cu (1 at 2.22 to 2.23 and 1 at 2.54 to 2.55 Å) and 2 Sn at 2.54 to 2.55 Å"}, "shortest_distances_of_other_pairs_Å": {"Sn–Sn": 3.62, "Cu–Sn": 3.66, "Cu–Cu": 3.91}, "lowest_mixture_of_other_formulas": [{"formula": "SnS2", "space_group": "P-3m1", "share_of_atoms": 0.481, "formation_energy_eV_per_atom": -0.492, "structure_is_from": "the Materials Project"}, {"formula": "Cu3SnS4", "space_group": "I-42m", "share_of_atoms": 0.395, "formation_energy_eV_per_atom": -0.435, "structure_is_from": "Alexandria"}, {"formula": "Sn2S3", "space_group": "Pnma", "share_of_atoms": 0.123, "formation_energy_eV_per_atom": -0.491, "structure_is_from": "the Materials Project"}], "energy_above_that_mixture_meV_per_atom": 13}, "measured": ["Measured on Cu4Sn7S16 (trigonal, R-3m): band gap 0.8 eV.", "Measured on Cu4Sn7S16 (rhombohedral, R-3m): band gap 0.63 eV (powder, 300 K, UV-Vis diffuse reflectance).", "Measured on Cu4Sn7S16 (trigonal, R-3m): density 4.697 g/cm³ (single crystal, calculated from X-ray cell)."], "structure": {"cell": {"a": 7.382, "c": 36.37}, "sites": [["Cu", "3a", 0, 0, 0], ["Cu", "3a", 0, 0, 0.1076], ["Cu", "3a", 0, 0, 0.295], ["Cu", "3a", 0, 0, 0.5875], ["Sn", "3a", 0, 0, 0.7981], ["Sn", "9b", 0.1634, 0.8366, 0.3776], ["Sn", "9b", 0.1659, 0.8341, 0.8799], ["S", "3a", 0, 0, 0.1713], ["S", "3a", 0, 0, 0.4191], ["S", "3a", 0, 0, 0.6725], ["S", "3a", 0, 0, 0.9207], ["S", "9b", 0.159, 0.841, 0.2533], ["S", "9b", 0.1616, 0.8384, 0.7538], ["S", "9b", 0.171, 0.829, 0.5049], ["S", "9b", 0.1736, 0.8264, 0.0038]], "relaxed_in": "r²SCAN", "before_relaxation": {"source": "a calculated one from the Materials Project", "space_group": "R3m", "cell": {"a": 7.424, "c": 36.671}, "sites": [["Cu", "3a", 0, 0, 0], ["Cu", "3a", 0, 0, 0.1063], ["Cu", "3a", 0, 0, 0.2943], ["Cu", "3a", 0, 0, 0.5887], ["Sn", "3a", 0, 0, 0.797], ["Sn", "9b", 0.1636, 0.8364, 0.3766], ["Sn", "9b", 0.1655, 0.8345, 0.8787], ["S", "3a", 0, 0, 0.17], ["S", "3a", 0, 0, 0.418], ["S", "3a", 0, 0, 0.6711], ["S", "3a", 0, 0, 0.9195], ["S", "9b", 0.1583, 0.8417, 0.2525], ["S", "9b", 0.1618, 0.8382, 0.7526], ["S", "9b", 0.1711, 0.8289, 0.5036], ["S", "9b", 0.1736, 0.8264, 0.0026]]}}, "notes_on_the_results": {"notes": ["DFT reaches this structure both by itself and after a learned potential has taken the relaxation's first steps. No distortion of lower symmetry was looked for, except any that an order of spins or orbitals brings, so the crystal may be unstable against one.", "With a gap as narrow as this crystal's, r²SCAN can put the wrong valley lowest, as it does in Ge.", "Through their 4 S, Cu1 and Cu4 each share corners with 3 Cu (Cu–S–Cu 140 to 142°) and 9 Sn. Through its 4 S, Cu2 shares corners with 12 Sn. Through its 6 S, Cu3 shares edges with 6 Sn, and corners with 6 Cu (Cu–S–Cu 140 to 142°). Through its 6 S, Sn1 shares edges with 6 Sn, and corners with 3 Cu. Through its 6 S, Sn2 shares edges with 1 Cu and 5 Sn, and corners with 5 Cu. Through its 6 S, Sn3 shares edges with 1 Cu and 5 Sn, and corners with 4 Cu.", "Another structure of this formula, one from the Materials Project in space group Cm, is level with the crystal, and has nearly the same volume.", "No lower state came from starting with parallel or opposed spins.", "The band gap is indirect, from the zone-boundary point k = (0, 0.5, 1) to Γ. The least direct gap lies at Γ. Here k is in the reciprocal axes of the conventional cell.", "Spin–orbit coupling changes the gap by at most a third, and on average narrows the direct gaps by under a third of the least one, so the bands are taken not to be inverted by it. Its band edges weren't searched for again with spin–orbit coupling, so its gap with that may be too wide."]}, "run_times": {"relaxation_and_ground_state": ["The learned potential PET-MAD, first guess at the structure, which DFT may not use (27 atoms): 18 s on 4 vCPUs (AMD EPYC).", "r²SCAN single point, 4 runs (27 atoms): from 27 s (64 k-points, light settings) to 57 s (25 k-points, spin-polarised) on 4 vCPUs (AMD EPYC), summing to 2.6 min.", "r²SCAN single point, 9 runs: from 10 s (27 atoms, 98 k-points, light settings) to 88 s (54 atoms, 64 k-points, spin-polarised, light settings) on 16 vCPUs (AMD EPYC), summing to 5.1 min.", "r²SCAN relaxation, 2 runs (27 atoms): 15 s (32 k-points, 5 steps) and 30 s (64 k-points, 9 steps) on 16 vCPUs (AMD EPYC).", "r²SCAN single point with band energies, 2 runs (27 atoms, 108 k-points): 20 s (bands at 10 k-points) and 49 s (bands at 49 k-points) on 16 vCPUs (AMD EPYC).", "r²SCAN+SOC single point with band energies (27 atoms, 49 k-points, bands at 9 k-points): 41 s on 16 vCPUs (AMD EPYC).", "Together these used 2.3 vCPU-hours."]}}